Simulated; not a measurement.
{"formula": "In2TiO3", "space_group": "Pnma", "property": "relaxed structure and formation energy", "method": {"name": "r²SCAN+U (U = 1.4 eV on Ti)", "program": "dft", "known_error": "On oxides and halides with a U in our tests, it missed measured formation enthalpies by 0.03 eV per atom and volumes by 1% on average. Its competing phases and elements may have used any of our builds. Put on one zero, their energies agreed within 0.13 meV per atom in nine of ten, but about one magnetic run in fifty ended in another state."}, "notes": ["A learned potential took the relaxation's first steps, and DFT finished it. No distortion of lower symmetry was looked for, except any that an order of spins or orbitals brings, so the crystal may be unstable against one.", "The hull is built from a list of measured and predicted phases of these elements, in the same method. Most of those were relaxed by a learned potential and then loosely by DFT, which in a few left the potential's cell as it was.", "The energies of the metals with a U, and of O₂, F₂ and Cl₂, each have a shift that is fitted to measured formation enthalpies.", "A label such as In1 counts that element's sites, in the structure's order.", "The formation energy is relative to tetragonal In, Ti's fitted energy and O₂'s fitted energy.", "Our list of phases has no other structure of this formula, so none was compared.", "In our tests on oxides, the gap in r²SCAN with a U missed measured ones by 0.5 eV on average, and was about as often too wide as too narrow."], "caution": "Some of these results are doubtful; see the notes after them.", "structure": {"cell": {"a": 12.194, "b": 3.67, "c": 9.59}, "sites": [["In", "4c", 0.1005, 0.25, 0.1274], ["In", "4c", 0.1526, 0.25, 0.7513], ["Ti", "4c", 0.4021, 0.25, 0.9507], ["O", "4c", 0.0489, 0.25, 0.4404], ["O", "4c", 0.3011, 0.25, 0.0852], ["O", "4c", 0.334, 0.25, 0.778]], "relaxed_in": "r²SCAN+U (U = 1.4 eV on Ti)", "before_relaxation": {"source": "a guess, made by putting other elements into another crystal's structure, and relaxing or resizing it with learned potentials", "space_group": "Pnma", "cell": {"a": 12.188, "b": 3.695, "c": 9.428}, "sites": [["In", "4c", 0.1216, 0.25, 0.1527], ["In", "4c", 0.1316, 0.25, 0.7866], ["Ti", "4c", 0.3997, 0.25, 0.9675], ["O", "4c", 0.0545, 0.25, 0.4472], ["O", "4c", 0.3136, 0.25, 0.1189], ["O", "4c", 0.3178, 0.25, 0.8035]]}}, "values": {"formation_energy_eV_per_atom": -2.072, "energy_above_hull_meV_per_atom": 119, "band_gap_eV": 1.3, "gap_is_direct": false, "least_direct_gap_eV": 1.4, "density_g_per_cm3": 5.04, "volume_Å3_per_atom": 17.88, "magnetic_order": "none", "dimensions_of_bonding": 3, "is_polar": false, "nearest_neighbours_Å": {"Ti–O": 1.78, "In–O": 2.23}, "neighbours": {"In1": "3 O (2 at 2.47 and 1 at 2.48 Å) [distorted InO₃ trigonal pyramid]", "In2": "3 O (1 at 2.23 and 2 at 2.49 Å) [distorted InO₃ trigonal pyramid]", "Ti": "5 O at 1.78 to 2.07 Å [TiO₅ square pyramid]", "O1": "3 Ti (2 at 1.93 and 1 at 2.07 Å)", "O2": "1 Ti at 1.78 Å and 3 In (1 at 2.48 and 2 at 2.49 Å)", "O3": "1 Ti at 1.85 Å and 3 In (1 at 2.23 and 2 at 2.47 Å)"}, "shortest_distances_of_other_pairs_Å": {"Ti–Ti": 3.16, "In–Ti": 3.48, "In–In": 3.66}, "lowest_mixture_of_other_formulas": [{"formula": "TiO2", "space_group": "I4_1/amd", "share_of_atoms": 0.5, "formation_energy_eV_per_atom": -3.301, "structure_is_from": "the Materials Project"}, {"formula": "InO", "space_group": "I4/mmm", "share_of_atoms": 0.333, "formation_energy_eV_per_atom": -1.621, "structure_is_from": "Alexandria"}, {"formula": "In", "share_of_atoms": 0.167}], "energy_above_that_mixture_meV_per_atom": 119}, "notes_on_the_results": {"notes": ["The crystal's relaxation moved far from the starting structure.", "Through its 3 O, each In shares edges with 2 In, and corners with 2 In (In–O–In 95 to 96°) and 3 Ti. Through its 5 O, Ti shares edges with 2 Ti, and corners with 6 In and 2 Ti (Ti–O–Ti 143°).", "The TiO₂ in the mixture lies 8 meV per atom below its usual form, which is in space group P4_2/mnm (COD 9001681).", "No moments survive from a start with parallel spins.", "Occupations of the d shells' natural orbitals, out of 1 for each spin, with U = 1.4 eV on Ti: Ti, 0.28, 0.27, 0.21, 0.20, 0.16 in both spins.", "The band gap is indirect, from a point near k = (0.04, 0.31, 0.25) to Γ. The least direct gap lies at a point near k = (0, 0.39, 0). Here k is in the reciprocal axes of the conventional cell."]}, "run_times": {"relaxation_and_ground_state": ["The learned potential PET-MAD, first guess at the structure, which DFT may not use (24 atoms): 12 s on 4 vCPUs (AMD EPYC).", "r²SCAN+U single point, 2 runs (24 atoms): 20 s (20 k-points, spin-polarised) and 30 s (80 k-points) on 4 vCPUs (AMD EPYC).", "r²SCAN+U relaxation (24 atoms, 48 k-points, 8 steps): 20 s on 16 vCPUs (AMD EPYC).", "r²SCAN+U single point with band energies, 3 runs (24 atoms, 80 k-points): from 13 s (bands at 22 k-points) to 15 s (bands at 67 k-points) on 16 vCPUs (AMD EPYC), summing to 42 s.", "Together these used 21 vCPU-minutes."]}}